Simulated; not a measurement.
{"formula": "Ti5Sn3", "space_group": "P6_3/mcm", "property": "pair of antisites", "of": {"defect": "Sn and Ti on each other's sites", "ends_as": "another defect, in which an exchanged atom lies far from the site that it was given", "charge": 0}, "method": {"name": "r²SCAN supercell, relaxed in a fixed cell", "program": "dft", "known_error": "It wasn't checked against measurement; in seven tests a larger cell changed it by up to 0.34 eV, and may change it by more where the two atoms aren't neighbours or leave their sites."}, "notes": ["Two nearby atoms of unlike elements, from among Sn and Ti, were exchanged in a supercell of 48 atoms that repeats every 9.7 Å, and all atoms were relaxed in the fixed cell.", "An element's sites are numbered in the order in which the structure lists them.", "The values leave out spin–orbit coupling."], "structure": {"cell": {"a": 8.04, "c": 5.426}, "sites": [["Ti", "4d", "1/3", "2/3", 0], ["Ti", "6g", 0.2441, 0, 0.25], ["Sn", "6g", 0.6088, 0, 0.25]], "relaxed_in": "r²SCAN", "starting_structure": "a measured one from the Crystallography Open Database"}, "values": {"energy_to_exchange_two_nearby_atoms_eV": 2.22}, "ground_state": {"method": "r²SCAN", "program": "dft", "energy_above_hull_meV_per_atom": 0, "magnetic_order": "none"}, "notes_on_the_results": {"notes": ["The cheapest pair is Sn–Ti2 (2.96 Å), whose exchange takes 2.22 eV.", "The exchanged Sn ends 1.6 Å from the site that it was given, so the energy is that of what the swap turns into, and not of a plain pair of antisites. The distances that shorten by 0.4 Å or more, to under 3.6 Å, are 4 Sn–Ti from 3.37 to 2.72 Å and 1 Sn–Ti from 4.77 to 3.08 Å. One Sn atom moves by 1.6 Å.", "It has a moment of 0.98 μB.", "A learned potential (PET-OMat) gave DFT its first guesses, and found no other low minimum by pushing the atoms around this pair, leaving aside any in which it goes back. Also relaxed: Sn–Ti2 (2.75 Å), 0.02 eV higher; Sn–Ti2 (2.93 Å), 0.20 eV higher. A further pair was relaxed only with that potential, which puts Sn–Ti1 (2.83 Å) higher, though it can misrank them."]}, "run_times": {"this_property": ["The learned potential PET-OMat, relaxations of a supercell with an antisite pair (48 atoms, 4 defect positions): 27 s on 16 vCPUs (AMD EPYC).", "r²SCAN relaxation in a fixed cell, 7 runs (48 atoms, 3×3×3 k-mesh): from 5.9 min (4 steps) to 58 min (spin-polarised, 5 steps) on 16 vCPUs, summing to 2.4 h.", "r²SCAN single point, with its SCF unconverged, 3 runs (48 atoms, 3×3×3 k-mesh, spin-polarised): 8.7 to 25 min each on 16 vCPUs, summing to 47 min.", "r²SCAN single point, 4 runs (48 atoms, spin-polarised): from 26 min (3×3×3 k-mesh) to 38 min (196 k-points) on 32 vCPUs (AMD EPYC), summing to 2.2 h.", "r²SCAN single point (16 atoms, 81 k-points): 33 s on 4 vCPUs (Intel Xeon).", "r²SCAN single point, 2 runs: 9 s (16 atoms, 588 k-points) and 2.7 h (48 atoms, 196 k-points, spin-polarised) on 16 vCPUs.", "Together these used 167 vCPU-hours.", "Its runs, timed or not, include those on the perfect crystal."]}}